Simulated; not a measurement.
{"formula": "EuHAsO4", "space_group": "P2/c", "property": "magnetic ground state among collinear orders", "method": {"name": "r²SCAN", "program": "dft", "known_error": "On compounds whose moments are Eu's in our tests, it told rightly whether a magnet has a net moment or is an antiferromagnet in 40 of 65, gave a net moment to 25 of the 51 antiferromagnets, and gave moments to all 6 that have no magnetic order. Its competing phases and elements may have used any of our builds. Put on one zero, their energies agreed within 0.13 meV per atom in nine of ten, but about one magnetic run in fifty ended in another state."}, "notes": ["The moments are spins alone, and a site's is that within a sphere whose radius is about 0.4 of its atom's shortest bond.", "The polarisation is averaged over about 0.1 eV.", "r²SCAN can make the volume of a compound of divalent Eu 5% too small.", "r²SCAN can choose the wrong magnetic order in a metal."], "caution": "Some of these results are doubtful; see the notes after them.", "structure": {"cell": {"a": 4.832, "b": 6.074, "c": 5.891, "beta": 91.55}, "sites": [["Eu", "2e", 0, 0.2441, 0.25], ["H", "2b", 0.5, 0.5, 0], ["As", "2f", 0.5, 0.7864, 0.25], ["O", "4g", 0.26, 0.0808, 0.5936], ["O", "4g", 0.3136, 0.3939, 0.918]], "relaxed_in": "r²SCAN", "starting_structure": "a calculated one from the Open Quantum Materials Database"}, "values": {"magnetic_order": "ferromagnetic", "kind_of_order_is_decided_in_this_method": false, "net_moment_μB_per_formula_unit": 7.0, "magnetisation_T": 0.94, "site_moments_μB": {"Eu": 6.76}, "spin_polarisation_at_fermi_level_percent": 91, "list_of_orders": [{"order": "parallel spins", "energy_meV_per_magnetic_atom": 0}, {"order": "spins opposed in all of the Eu–Eu pairs at 4.18 Å, none at 4.28 Å and none at 4.83 Å", "energy_meV_per_magnetic_atom": 1.3}, {"order": "spins opposed in none of the Eu–Eu pairs at 4.18 Å, all at 4.28 Å and none at 4.83 Å", "energy_meV_per_magnetic_atom": 1.4}, {"order": "spins opposed in half of the Eu–Eu pairs at 4.18 Å, half at 4.28 Å and none at 4.83 Å", "energy_meV_per_magnetic_atom": 1.4}]}, "ground_state": {"method": "r²SCAN", "program": "dft", "energy_above_hull_meV_per_atom": 96}, "notes_on_the_results": {"notes": ["By their coarse meshes of k-points, the list's energies can be several meV off.", "The magnetic order is undecided, since the lowest states are too close to rank with confidence. One of them has opposed spins and no net moment, and the values are for another.", "This is the lowest state found from 12 collinear starts. The list's distances and energies, per Eu, are from rougher runs with fewer k-points, on the structure relaxed from parallel spins. With the full k-points, and relaxed only where that promised a gain, the best other state (spins opposed in all of the pairs at 4.18 Å, all at 4.28 Å and none at 4.83 Å) lies 2.4 meV per Eu higher. The list leaves out further states, from +1.7 up.", "It isn't a half-metal: the minority spin has a gap of 4.49 eV, but the Fermi level lies 0.18 eV above it. r²SCAN puts europium's filled 4f states too high, which often closes a gap, and then makes its magnetic order and spin polarisation unreliable. In that functional the crystal's electrons nearly fill whole bands, so the real one may well be a semiconductor."]}}